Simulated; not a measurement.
{"formula": "YAgSi", "space_group": "Pnma", "property": "band gap", "method": {"name": "HSE06, without phonons or spin–orbit coupling", "program": "dft", "known_error": "In our tests HSE06 closed several narrow gaps, of up to 0.3 eV, and an optical one of 0.75 eV. A zero can also be false where the real crystal has a lower symmetry."}, "values": {"band_gap_eV": 0.0}, "structure": {"cell": {"a": 7.133, "b": 4.213, "c": 8.01}, "sites": [["Y", "4c", 0.0223, 0.25, 0.1867], ["Ag", "4c", 0.1474, 0.25, 0.5606], ["Si", "4c", 0.2573, 0.25, 0.8803]], "relaxed_in": "r²SCAN", "starting_structure": "a calculated one from the Open Quantum Materials Database"}, "ground_state": {"method": "r²SCAN", "program": "dft", "energy_above_hull_meV_per_atom": 16, "band_gap_eV": 0.0, "magnetic_order": "none"}, "notes_on_the_results": {"notes": ["The valence and conduction bands overlap, by at least 0.29 eV.", "The remaining notes are on the crystal's structure and ground state.", "The crystal lies 16 meV per atom above another structure of this formula, one from the Materials Project in space group P-62m."]}, "run_times": {"this_property": ["HSE06 single point with band energies (12 atoms, 72 k-points, bands at 8 k-points): 34 s on 16 vCPUs (AMD EPYC)."]}}